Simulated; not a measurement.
{"formula": "Ca0.35Sr0.65MoO4", "space_group": "I4_1/a", "property": "random alloy", "of": {"alloy": "Ca1-xSrxMoO4", "x": 0.65}, "method": {"name": "r²SCAN on a special quasirandom cell of 120 atoms, at 0 K and without the entropy of mixing; the gap is HSE06's without spin–orbit coupling, self-consistent on one k-point, plus what a dense mesh adds in the end members, and with degenerate band edges averaged", "program": "The DFT code, and icet 4.0 for the arrangement", "known_error": "In our tests on 35 oxides of early transition metals to which it gave over 4 eV, HSE06's gap was always wider than the measured one, mostly an edge of absorption, by 1.0 eV on average; in 15 alloys, mostly of tetrahedral semiconductors, its bowing was 0.2 eV off on average."}, "notes": ["A point with no name holds a band edge of an end member, and in the alloy may lie on a valley's slope.", "In our tests two codes' mixing energies differed by up to 1.3 meV per atom, which here would be 0.03 eV in the interaction parameter.", "The distances are means over each shared site's 8 nearest atoms.", "The formation energy is relative to fcc Ca, fcc Sr (ferromagnetic in r²SCAN, unlike the real metal; the moments lower that metal by about 8 meV per Sr atom), bcc Mo and O₂ molecules.", "Coordinates of k are in the reciprocal axes of the conventional cell."], "values": {"band_gap_eV": 5.1, "band_gap_with_spin_orbit_eV": 5.1, "gap_type": "direct", "valence_top_at": "Γ", "conduction_bottom_at": "Γ", "gaps_to_the_conduction_edge_at_other_points_eV": {"near k = (0.35, 0.54, 0)": 5.37}, "bowing_at_this_x_eV": 0.08, "end_members_gaps_in_this_structure_eV": {"CaMoO4": 4.88, "SrMoO4": 5.25}, "mixing_energy_meV_per_atom": 5.3, "interaction_parameter_eV_per_shared_site": 0.14, "formation_energy_eV_per_atom": -2.76, "density_g_per_cm3": 4.55, "volume_Å3_per_atom": 14.03, "volume_above_vegards_law_percent": 0.1, "mean_nearest_neighbour_distances_Å": {"Ca–O": 2.5, "Sr–O": 2.58}}, "structure": {"origin_choice": 2, "cell": {"a": 5.347, "c": 11.781}, "sites": [[{"Ca": 0.35, "Sr": 0.65}, "4a", 0, 0.25, 0.125], ["Mo", "4b", 0, 0.25, 0.625], ["O", "16f", 0.1422, 0.0117, 0.7076]], "relaxed_in": "r²SCAN", "starting_structure": "one between the relaxed CaMoO4 and SrMoO4, both begun in the structure of CaMoO4, which is a measured one from the Crystallography Open Database"}, "ground_state": {"method": "r²SCAN", "program": "dft", "energy_above_hull_meV_per_atom": 5}, "notes_on_the_results": {"notes": ["The structure is the supercell's average, in CaMoO4's symmetry, and the atoms lie up to 0.13 Å from its sites. A learned potential took the relaxation's first steps, and DFT finished it."]}, "run_times": {"this_property": ["r²SCAN single point, 2 runs (12 atoms): 5 s (75 k-points, spin-polarised) and 6 s (245 k-points) on 4 vCPUs.", "r²SCAN relaxation (12 atoms, 75 k-points, 5 steps): 3 s on one H100 GPU.", "r²SCAN single point with band energies, 2 runs (12 atoms, 75 k-points): 3 s (bands at 3 k-points) and 7 s (bands at 80 k-points) on 4 vCPUs (AMD EPYC).", "The learned potential PET-MAD, first guess at the structure, which DFT may not use (12 atoms): 15 s on 4 vCPUs (AMD EPYC).", "r²SCAN single point, 4 runs (12 atoms): from 9 s (75 k-points, spin-polarised) to 10 s (200 k-points) on 4 vCPUs (AMD EPYC), summing to 37 s.", "r²SCAN relaxation (12 atoms, 75 k-points, 5 steps): 10 s on 4 vCPUs (AMD EPYC).", "r²SCAN relaxation (120 atoms, 2×2×2 k-mesh, 4 steps): 76 s on 16 vCPUs (AMD EPYC).", "r²SCAN single point with band energies, 4 runs (12 atoms): from 5 s (10 k-points, bands at 2 k-points) to 10 s (75 k-points, bands at 49 k-points) on 4 vCPUs (AMD EPYC), summing to 26 s.", "r²SCAN single point with band energies (120 atoms, 1 k-point, bands at 5 k-points): 42 s on 16 vCPUs (AMD EPYC).", "The learned potential PET-MAD, relaxations of the shaken end members, with the choice of their supercell (120 atoms): 78 s on 4 vCPUs (AMD EPYC).", "HSE06 single point with band energies, 4 runs (12 atoms, bands at 2 k-points): from 11 s (32 k-points) to 16 s (10 k-points) on 16 vCPUs (AMD EPYC), summing to 53 s.", "icet and the learned potential PET-MAD, search for a special quasirandom structure, and its relaxation to start DFT from (120 atoms): 57 s on 4 vCPUs (AMD EPYC).", "r²SCAN+SOC single point with band energies, 2 runs (12 atoms, 10 k-points, bands at 2 k-points): 11 to 12 s each on 4 vCPUs (AMD EPYC).", "HSE06 single point with unfolded bands (120 atoms, 1 k-point, bands at 2 k-points): 32 min on 16 vCPUs (AMD EPYC).", "Together these used 9.5 vCPU-hours and 3 s of an H100.", "Its runs, timed or not, include those on its pure end members."]}}